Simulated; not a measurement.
{"formula": "HgAl2S4", "space_group": "Fd-3m", "property": "spin–orbit splittings at the band edges", "method": {"name": "r²SCAN with spin–orbit coupling", "program": "dft", "known_error": "In our tests on 11 semiconductors with no atom heavier than tellurium, r²SCAN's split-off energies were typically 5% under the measured ones (in Carrier and Wei, arXiv:cond-mat/0403409), while its gaps are usually too narrow, and its spin splittings have had only one test against measurement (Sakano et al., arXiv:1205.3005)."}, "notes": ["The bands, and so the gap, were made self-consistent with spin–orbit coupling, with no atom moved.", "The crystal has an inversion, which with time reversal keeps every level twofold, so no band's spins are split.", "The remaining notes are on the crystal's structure and ground state.", "A real form can lie above another if it is made at high pressure or temperature. DFT can also misrank two forms, as r²SCAN puts rutile above anatase, and hcp Co above bcc.", "The gap in r²SCAN is typically 20 to 30% too narrow, by our tests."], "caution": "The crystal's structure or ground state is in some doubt; see the notes after the results.", "structure": {"origin_choice": 2, "cell": {"a": 10.318}, "sites": [["Hg", "8a", 0.125, 0.125, 0.125], ["Al", "16d", 0.5, 0.5, 0.5], ["S", "32e", 0.265, 0.265, 0.265]], "relaxed_in": "r²SCAN", "starting_structure": "a calculated one from the Materials Project"}, "values": {"r²SCAN_gap_without_the_coupling_eV": 1.75, "r²SCAN_gap_with_the_coupling_eV": 1.72, "valence_top_at": "Γ", "conduction_bottom_at": "Γ", "valence_split_off_energy_eV": 0.095, "valence_spin_splitting_meV": 0, "valence_spin_splitting_coefficient_α_eV_Å": 0, "conduction_spin_splitting_meV": 0, "conduction_spin_splitting_coefficient_α_eV_Å": 0}, "ground_state": {"method": "r²SCAN", "program": "dft", "energy_above_hull_meV_per_atom": 19, "magnetic_order": "none"}, "notes_on_the_results": {"notes": ["Without the coupling, the valence edge at Γ is a threefold level. With it, the edge there is fourfold, counting spins, and a twofold level lies 95 meV lower, which is the split-off energy.", "Without the coupling, the conduction edge isn't a threefold level that lies clear of the other bands, so it gets no split-off energy.", "The remaining notes are on the crystal's structure and ground state.", "The crystal lies 19 meV per atom above another structure of this formula, a measured one (COD 1537365) in space group I-4."]}, "run_times": {"this_property": ["r²SCAN+SOC single point with band energies (14 atoms, 4×4×4 k-mesh, with a search for the band edges over many further k-points): 12 s on 16 vCPUs (AMD EPYC)."]}}